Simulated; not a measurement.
{"formula": "Sr2Au3In", "space_group": "Fmmm", "property": "electric field gradients and quadrupole couplings", "method": {"name": "r²SCAN", "program": "dft", "known_error": "These runs use's own PAW data, which differ from the ground state's."}, "notes": ["The gradients are for atoms at rest. Vzz is the tensor's principal value of largest size. A coupling is the size of eQVzz/h, for the isotope's tabulated quadrupole moment Q (Stone, IAEA, INDC(NDS)-0833, 2021). A site's number counts its element's sites in the structure's order.", "Spin–orbit coupling is left out, which can move the gradients at and beside Au and In. In our tests it moved some heavy elements' by next to nothing, and Bi's in Bi₂Se₃ by over half."], "caution": "Some of these results are doubtful; see the notes after them.", "structure": {"cell": {"a": 8.069, "b": 9.609, "c": 16.471}, "sites": [["Sr", "8f", 0.25, 0.25, 0.25], ["Sr", "8g", 0.24, 0, 0], ["Au", "8i", 0, 0, 0.1675], ["Au", "16m", 0, 0.247, 0.4157], ["In", "8i", 0, 0, 0.3336]], "relaxed_in": "r²SCAN", "starting_structure": "a calculated one from the Alexandria database"}, "values": {"sites": {"Sr1": {"Vzz_1e21_V_per_m2": -1.16, "asymmetry": 0.49, "isotope": "87Sr", "quadrupole_coupling_size_MHz": 8.58, "highest_NQR_line_MHz": 1.4}, "Sr2": {"Vzz_1e21_V_per_m2": -2.21, "asymmetry": 0.06, "isotope": "87Sr", "quadrupole_coupling_size_MHz": 16.3, "highest_NQR_line_MHz": 2.72}, "Au1": {"Vzz_1e21_V_per_m2": 24.5, "asymmetry": 0.3, "Vzz_axis": "along a", "isotope": "197Au", "quadrupole_coupling_size_MHz": 324, "highest_NQR_line_MHz": 165}, "Au2": {"Vzz_1e21_V_per_m2": 31.8, "asymmetry": 0.36, "Vzz_axis": "along a", "isotope": "197Au", "quadrupole_coupling_size_MHz": 420, "highest_NQR_line_MHz": 215}, "In": {"Vzz_1e21_V_per_m2": 20.8, "asymmetry": 0.12, "isotope": "115In", "quadrupole_coupling_size_MHz": 388, "highest_NQR_line_MHz": 64.5}}}, "ground_state": {"method": "r²SCAN", "program": "dft", "energy_above_hull_meV_per_atom": 56, "magnetic_order": "none"}, "notes_on_the_results": {"notes": ["By Löwdin's projections in the DFT code, Au1's d orbitals hold 9.70 electrons, and dxy + dx²−y² − (dxz + dyz)/2 − dz² is −0.03, with z along the axis of Vzz; Au2's d orbitals hold 9.71 electrons, and dxy + dx²−y² − (dxz + dyz)/2 − dz² is −0.04, with z along the axis of Vzz. These counts move charge from anions to cations, so they compare only between sites with like neighbours, and to about 0.03 electron. A positive imbalance makes Vzz more positive, but uneven p orbitals, which aren't counted, often outweigh it.", "The gradient at Au1 and Au2 is less sure than the known error says. Those of linear gold(I) were 11 to 38% too small, and those of square-planar gold(III) up to 1.9 mm/s off, most of all where the measured one is near zero.", "At Sr1, Sr2 and In, a coarser mesh of k-points may change the gradient by up to a quarter, or by 0.04 × 10²¹ V/m² where it is small."]}, "run_times": {"this_property": ["r²SCAN single point with electric field gradients (12 atoms, 600 k-points): 92 s on 4 vCPUs (Intel Xeon).", "r²SCAN single point with electric field gradients on a coarser k-mesh as a check (12 atoms, 252 k-points): 50 s on 4 vCPUs (Intel Xeon).", "r²SCAN single point (12 atoms, 252 k-points): 67 s on 4 vCPUs (Intel Xeon).", "Together these used 14 vCPU-minutes."]}}